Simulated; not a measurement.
{"formula": "SrCrF5", "space_group": "C2/c", "property": "a calculation that gave no result", "of": {"calculation": "magnetocrystalline anisotropy", "settings": {"functional": "r2SCAN", "self-consistent": false}}, "method": {"name": "magnetocrystalline anisotropy, for the crystal as relaxed in r²SCAN+U (U = 1 eV on Cr)", "program": "dft"}, "notes": ["The remaining notes are on the crystal's structure and ground state.", "In our tests on five chlorides and bromides, the gap in r²SCAN with a U was up to 1.5 eV too narrow. We have tested no fluoride, whose gap may be several eV too narrow.", "r²SCAN+U can choose the wrong magnetic order, or give one to a crystal that really has none."], "caution": "The crystal's structure or ground state is in some doubt; see the notes after the results.", "structure": {"cell": {"a": 9.304, "b": 6.719, "c": 7.722, "beta": 114.6}, "sites": [["Sr", "4e", 0, 0.4531, 0.25], ["Cr", "4a", 0, 0, 0], ["F", "4e", 0, 0.0628, 0.25], ["F", "8f", 0.0124, 0.282, 0.9723], ["F", "8f", 0.2209, 0.0203, 0.613]], "relaxed_in": "r²SCAN+U (U = 1 eV on Cr)", "starting_structure": "a calculated one from the Alexandria database"}, "ground_state": {"method": "r²SCAN+U", "program": "dft", "energy_above_hull_meV_per_atom": 25, "magnetic_order": "antiferromagnetic"}, "notes_on_the_results": {"notes": ["The anisotropy is not settled, since second variation comes out unstable, and self-consistent runs alone aren't made for an order of so low a symmetry. The finest k-mesh has 48 points, with a smearing of 0.05 eV. An unstable response may be the method's fault, or the calculated collinear order may be no minimum.", "The remaining notes are on the crystal's structure and ground state.", "The crystal lies 25 meV per atom above another structure of this formula, one built by analogy with a form of BaCrF₅, in space group P2_12_12_1.", "In rougher runs, whose k-points may differ, another magnetic order has nearly the lowest one's energy, and a gap in r²SCAN+U that is about 0.4 eV narrower."]}, "run_times": {"this_calculation": ["r²SCAN single point with force-theorem magnetic anisotropy, stopped by an error, 3 runs (14 atoms, 48 k-points, spin-polarised): 31 to 57 s each on 16 vCPUs (AMD EPYC), summing to 2.0 min.", "r²SCAN single point (14 atoms, 48 k-points, spin-polarised): 35 s on 4 vCPUs (AMD EPYC).", "pymatgen, Ewald sums of magnetic dipoles: 1 s on 4 vCPUs (AMD EPYC).", "Together these used 35 vCPU-minutes."]}}